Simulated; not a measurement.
{"formula": "Ca6P2NCl3", "space_group": "C2/m", "property": "spin–orbit splittings at the band edges", "method": {"name": "r²SCAN with spin–orbit coupling", "program": "dft", "known_error": "In our tests on 11 semiconductors with no atom heavier than tellurium, r²SCAN's split-off energies were typically 5% under the measured ones (in Carrier and Wei, arXiv:cond-mat/0403409), while its gaps are usually too narrow, and its spin splittings have had only one test against measurement (Sakano et al., arXiv:1205.3005)."}, "notes": ["The bands, and so the gap, were made self-consistent with spin–orbit coupling, with no atom moved.", "The crystal has an inversion, which with time reversal keeps every level twofold, so no band's spins are split.", "Coordinates of k are in the reciprocal axes of the conventional cell.", "The remaining notes are on the crystal's structure and ground state.", "The gap in r²SCAN is typically 20 to 30% too narrow, by our tests."], "values": {"r²SCAN_gap_without_the_coupling_eV": 2.04, "r²SCAN_gap_with_the_coupling_eV": 2.04, "valence_top_at": "near k = (0.68, 0, −0.31)", "conduction_bottom_at": "zone-boundary point k = (0.5, 0.5, −0.5)", "valence_spin_splitting_meV": 0, "valence_spin_splitting_coefficient_α_eV_Å": 0, "conduction_spin_splitting_meV": 0, "conduction_spin_splitting_coefficient_α_eV_Å": 0}, "structure": {"cell": {"a": 6.943, "b": 12.075, "c": 7.074, "beta": 108.75}, "sites": [["Ca", "4i", 0.2363, 0, 0.7995], ["Ca", "8j", 0.2168, 0.1501, 0.2028], ["P", "4g", 0, 0.3324, 0], ["N", "2a", 0, 0, 0], ["Cl", "2d", 0, 0.5, 0.5], ["Cl", "4h", 0, 0.1578, 0.5]], "relaxed_in": "r²SCAN", "starting_structure": "a calculated one from the Alexandria database"}, "ground_state": {"method": "r²SCAN", "program": "dft", "energy_above_hull_meV_per_atom": 40, "magnetic_order": "none"}, "notes_on_the_results": {"notes": ["Without the coupling, neither edge is a threefold level that lies clear of the other bands, so no split-off energy is given."]}, "run_times": {"this_property": ["r²SCAN+SOC single point with band energies (12 atoms, 36 k-points, with a search for the band edges over many further k-points): 17 s on 16 vCPUs (Intel Xeon)."]}}